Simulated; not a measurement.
{"formula": "LaYAu2", "space_group": "P4/mmm", "property": "electric field gradients and quadrupole couplings", "method": {"name": "r²SCAN", "program": "dft", "known_error": "These runs use's own PAW data, which differ from the ground state's."}, "notes": ["The gradients are for atoms at rest. Vzz is the tensor's principal value of largest size. A coupling is the size of eQVzz/h, for the isotope's tabulated quadrupole moment Q (Stone, IAEA, INDC(NDS)-0833, 2021).", "Spin–orbit coupling is left out, which can move the gradients at and beside Au. In our tests it moved some heavy elements' by next to nothing, and Bi's in Bi₂Se₃ by over half."], "caution": "Some of these results are doubtful; see the notes after them.", "values": {"sites": {"La": {"Vzz_1e21_V_per_m2": -7.88, "asymmetry": 0.0, "isotope": "139La", "quadrupole_coupling_size_MHz": 39.3, "highest_NQR_line_MHz": 8.41}, "Y": {"Vzz_1e21_V_per_m2": 2.59, "asymmetry": 0.0}, "Au": {"Vzz_1e21_V_per_m2": -7.0, "asymmetry": 0.0, "Vzz_axis": "along c (towards a neighbouring Au)", "isotope": "197Au", "quadrupole_coupling_size_MHz": 92.5, "highest_NQR_line_MHz": 46.3}}}, "structure": {"cell": {"a": 3.639, "c": 7.487}, "sites": [["La", "1a", 0, 0, 0], ["Y", "1b", 0, 0, 0.5], ["Au", "2h", 0.5, 0.5, 0.2784]], "relaxed_in": "r²SCAN", "starting_structure": "a calculated one from the Alexandria database"}, "ground_state": {"method": "r²SCAN", "program": "dft", "energy_above_hull_meV_per_atom": 52, "magnetic_order": "none"}, "notes_on_the_results": {"notes": ["By Löwdin's projections in the DFT code, Au's d orbitals hold 9.60 electrons, and dxy + dx²−y² − (dxz + dyz)/2 − dz² is +0.01, with z along the axis of Vzz. These counts move charge from anions to cations, so they compare only between sites with like neighbours, and to about 0.03 electron. A positive imbalance makes Vzz more positive, but uneven p orbitals, which aren't counted, often outweigh it.", "The gradient at Au is less sure than the known error says. Those of linear gold(I) were 11 to 38% too small, and those of square-planar gold(III) up to 1.9 mm/s off, most of all where the measured one is near zero.", "At La and Y, a coarser mesh of k-points may change the gradient by up to a quarter, or by 0.04 × 10²¹ V/m² where it is small.", "The remaining notes are on the crystal's structure and ground state.", "Another structure of this formula, one from OQMD in space group Amm2, lies 32 meV per atom below the crystal."]}, "run_times": {"this_property": ["r²SCAN single point with electric field gradients (4 atoms, 10,368 k-points): 63 s on 4 vCPUs (Intel Xeon).", "r²SCAN single point with electric field gradients on a coarser k-mesh as a check (4 atoms, 3,872 k-points): 36 s on 4 vCPUs (Intel Xeon).", "r²SCAN single point (4 atoms, 2,028 k-points): 40 s on 4 vCPUs (Intel Xeon).", "Together these used 9.3 vCPU-minutes."]}}